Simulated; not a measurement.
{"formula": "Nb2Ni4Zn3", "space_group": "P-3m1", "property": "orbital make-up of the electronic states", "method": {"name": "r²SCAN, with Löwdin's projections of the states", "program": "our DFT code", "known_error": "In our tests on 61 crystals, our DFT code and VASP agreed within 0.05 eV on a centre and 1 point on a share nine times in ten, but another choice of orbitals often changes a share by 10 to 60% of itself, and typically moves a centre by 0.1 eV, or by 0.3 for an early metal's d and 0.7 for a metal's p."}, "notes": ["Our DFT code projects the states on free atoms' orbitals, made orthogonal by Löwdin's method, and our own script averages over energy, so counts and shares are approximate.", "A shell's centre is the mean energy of the middle 80% of its filled states, over all its element's atoms, and its marks are the means around their 10% and 90% points. Its count includes its share of the bonds, so a formally empty shell has one too.", "In our tests against measurement (in arXiv:1505.05245 and arXiv:2007.11150), r²SCAN put the d states of Zn and Cd 1.6 to 3.2 eV too high.", "Energies are from the Fermi level, and states are counted down to −12 eV, or −17 for Nb 4d and Zn 3d. A shell may have gaps between its marks, so its centre is a mean and needn't be a level. Weight in a distant band can pull a mark far out, and the centre too.", "Densities of states are of both spins, and are converged to about 5%, except beside narrow peaks and in dips. Those at the Fermi level are averaged over about 0.1 eV, so beside a steep edge they take in its tail.", "The rest of the states lies in shells that aren't named, such as most elements' outer s, or in no orbital, as between the atoms. Most metals' empty p shells aren't projected on, so their neighbours' counts and shares take in part of that weight."], "structure": {"cell": {"a": 4.165, "c": 7.801}, "sites": [["Nb", "2d", "1/3", "2/3", 0.2186], ["Ni", "2c", 0, 0, 0.3458], ["Ni", "2d", "1/3", "2/3", 0.8989], ["Zn", "1a", 0, 0, 0], ["Zn", "2d", "1/3", "2/3", 0.5732]], "relaxed_in": "r²SCAN", "starting_structure": "a calculated one from the Alexandria database"}, "values": {"filled_shells": {"Nb 4d": {"electrons_per_atom": 4.7, "centre_eV": -2.88, "lower_mark_eV": -5.8, "upper_mark_eV": -0.4}, "Ni 3d": {"electrons_per_atom": 8.9, "centre_eV": -2.21, "lower_mark_eV": -3.6, "upper_mark_eV": -0.9}, "Zn 3d": {"electrons_per_atom": 9.9, "centre_eV": -7.48, "lower_mark_eV": -7.9, "upper_mark_eV": -7.0}}, "states_at_the_fermi_level_per_eV_per_atom": 0.72, "mean_states_per_eV_per_atom_in_ranges_from_the_fermi_level": {"−1.5 to 0 eV": 0.73, "−0.3 to 0 eV": 0.81, "0 to 0.3 eV": 0.56, "0 to 1.5 eV": 0.68}, "shares_at_the_fermi_level_percent": {"Ni 3d": 45, "Nb 4d": 38, "Zn 3d": 1, "the rest": 16}, "states_at_the_fermi_level_per_eV_per_atom_of_its_element": {"Nb 4d": 1.23, "Ni 3d": 0.73, "Zn 3d": 0.012}}, "ground_state": {"method": "r²SCAN", "program": "our DFT code", "energy_above_hull_meV_per_atom": 83, "magnetic_order": "none"}, "notes_on_the_results": {"notes": ["Within 1.5 eV of the Fermi level the density of states, per eV and atom and averaged over about 0.1 eV, is highest (1.40) at the lower end of that range. Within 1.5 eV of the Fermi level it is lowest (0.43) at −1.25 eV."]}, "run_times": {"this_property": ["Our DFT code, r²SCAN single point with density of states (9 atoms, 500 k-points, 2,916-point k-mesh for the density of states): 14 s on 16 vCPUs (AMD EPYC)."]}}